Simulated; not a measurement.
{"formula": "SrAl2O4", "space_group": "P6_3", "property": "vacancy", "of": {"defect": "Sr vacancy", "charge": 0}, "method": {"name": "r²SCAN supercell, relaxed in a fixed cell", "program": "dft", "known_error": "In 25 pure metals the vacancy's energy was 0.3 eV from the measured one on average and up to 1.1 eV off, and five vacancies other than O's in compounds with a gap were 0.2 to 1.1 eV too low; no alloy or metallic compound was checked, and of magnetic compounds only two oxides, whose O vacancies were 0.3 and 0.9 eV too high."}, "notes": ["Only the neutral defect was calculated, though in a crystal with a gap a charged one may cost less.", "An element's sites are numbered in the order in which the structure lists them.", "The remaining notes are on the crystal's structure and ground state.", "A real form can lie above another if it is made at high pressure or temperature. DFT can also misrank two forms, as r²SCAN puts rutile above anatase, and hcp Co above bcc.", "The gap in r²SCAN is typically 20 to 30% too narrow, by our tests."], "caution": "The crystal's structure or ground state is in some doubt; see the notes after the results.", "values": {"formation_energy_with_its_atom_put_in_its_element_eV": null, "element_as": null, "change_of_net_moment_muB": null}, "structure": {"cell": {"a": 8.905, "c": 8.401}, "sites": [["Sr", "2a", 0, 0, 0], ["Sr", "2b", "1/3", "2/3", 0.0163], ["Sr", "2b", "1/3", "2/3", 0.478], ["Al", "6c", 0.016, 0.3391, 0.3122], ["Al", "6c", 0.0201, 0.3364, 0.7045], ["O", "6c", 0.0935, 0.5514, 0.2397], ["O", "6c", 0.0948, 0.3677, 0.5079], ["O", "6c", 0.1113, 0.231, 0.2202], ["O", "6c", 0.2081, 0.418, 0.8214]], "relaxed_in": "r²SCAN", "starting_structure": "a calculated one from the Materials Project"}, "ground_state": {"method": "r²SCAN", "program": "dft", "energy_above_hull_meV_per_atom": 7, "magnetic_order": "none"}, "notes_on_the_results": {"notes": ["Its energy isn't settled. Of the 87 atoms over 5.0 Å away, it moves 24 by more than the 0.5 Å that is allowed. The largest such move is O's 1.13 Å, so the supercell may be too small for it, or the crystal unstable. In a supercell of 126 atoms that repeats every 12.2 Å, the calculation gave 10.07 eV for the vacancy on Sr1, against fcc Sr (space group Fm-3m, ferromagnetic in r²SCAN, unlike the real metal; the moments lower that metal by about 8 meV per Sr atom). The cell's net moment changed by 2.00 μB. A lone vacancy's energy in this crystal may be very different, so nothing here counts as a value. A learned potential (PET-OMat) gave DFT its first guess. Seven further starting structures for DFT, on two of the sites, had a new bond between two of the vacancy's anions. Those gave no clearly lower form.", "The remaining notes are on the crystal's structure and ground state.", "The crystal lies 7 meV per atom above another structure of this formula, a measured one (COD 2002284) in space group P2_1."]}, "run_times": {"this_property": ["The learned potential PET-OMat, relaxations of a supercell with a vacancy (125 atoms, 3 defect positions): 5.2 min on 16 vCPUs (AMD EPYC).", "r²SCAN relaxation in a fixed cell, 20 runs (4 k-points): from 27 s (125 atoms, 6 steps) to 2.0 min (125 atoms, 20 steps) on 16 vCPUs (AMD EPYC), summing to 22 min.", "r²SCAN single point, 46 runs: from 22 s (42 atoms, 81 k-points) to 2.7 min (126 atoms, 3×3×3 k-mesh) on 16 vCPUs (AMD EPYC), summing to 44 min.", "r²SCAN single point (42 atoms, 12 k-points): 15 s on 4 vCPUs (AMD EPYC).", "Together these used 19 vCPU-hours.", "Its runs, timed or not, include those on the perfect crystal, but not any shared ones behind its element's energy."]}}